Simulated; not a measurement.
{"formula": "Y4Mg3Ru2", "space_group": "P2/m", "property": "surface energy and work function", "of": {"face": "(1 0 -1)", "terminations": ["Mg, with YMg at 1.38 Å beneath it as cut", "YMg, with Y at 0.88 Å beneath it as cut"]}, "method": {"name": "r²SCAN on a slab", "program": "dft", "known_error": "In our r²SCAN tests, work functions were 0.2 eV too low on average and up to 0.7 (37 faces of 16 crystals), and five elements' mean surface energies within 21% of measurement; compounds' are untested."}, "notes": ["The surface stress is rough: in our test on one face of a metal, it went from 0.8 to 1.9 N/m with the mesh and the thickness.", "The cut breaks 22.4 Y–Mg (3.19 to 3.62 Å), 2.8 Mg–Mg (3.18 Å) and 2.8 Mg–Ru (3.06 Å) bonds per nm², for the two new faces together.", "The slab's two sides differ, so its energy and stress are their means, and any pair of numbers is in the order of the terminations.", "The slab is bare and stoichiometric. A learned potential (PET-OMat) chose its cut and starting positions, from which r²SCAN relaxed it, with its middle held. A reconstruction may have been missed, and no other thickness was tried."], "structure": {"cell": {"a": 7.357, "b": 3.991, "c": 8.156, "beta": 109.68}, "sites": [["Y", "2m", 0.091, 0, 0.7331], ["Y", "2m", 0.402, 0, 0.1866], ["Mg", "1b", 0, 0.5, 0], ["Mg", "2n", 0.2875, 0.5, 0.5085], ["Ru", "2n", 0.3487, 0.5, 0.8749]], "relaxed_in": "r²SCAN", "starting_structure": "a calculated one, made by putting other elements into a structure from the Materials Project or the Crystallography Open Database and relaxing it with the learned potential PET-OMat", "slab": {"atoms": 27, "thickness_A": 18.9, "surface_cell": {"a": 3.99, "b": 8.96, "gamma": 90.0}}}, "values": {"mean_surface_energy_J_per_m2": 0.81, "work_function_eV": [3.52, 3.1], "mean_tensile_surface_stress_averaged_over_directions_N_per_m": 0.0, "outer_atoms_move_out_from_slab_middle_A": [{"Mg": -0.06}, {"Y": -0.22, "Mg": -0.09}]}, "ground_state": {"method": "r²SCAN", "program": "dft", "energy_above_hull_meV_per_atom": 58, "magnetic_order": "none"}, "notes_on_the_results": {"notes": ["Another cut of this face gives 0.81 J/m²."]}, "run_times": {"this_property": ["The learned potential PET-OMat, first guess at the structure, which DFT may not use (9 atoms): 8 s on 4 vCPUs (Intel Xeon).", "The learned potential PET-OMat, screening and relaxations of candidate slabs, 3 runs (at most 112 atoms): from 42 s (1 face) to 4.7 min (14 faces) on 16 vCPUs (AMD EPYC), summing to 6.1 min.", "r²SCAN relaxation in a fixed cell, 5 runs (cell with vacuum): from 39 s (18 atoms, 50 k-points, 7 steps) to 3.6 min (54 atoms, 30 k-points, 7 steps) on 16 vCPUs (Intel Xeon), summing to 9.6 min.", "r²SCAN single point, 10 runs: from 28 s (9 atoms, 1,078 k-points) to 3.2 min (54 atoms, 56 k-points, cell with vacuum) on 16 vCPUs, summing to 11 min.", "Together these used 7.1 vCPU-hours.", "These runs were for 5 cuts of its faces together."]}}